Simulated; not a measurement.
{"formula": "Bi2NiUO8", "space_group": "Cmmm", "property": "plasma frequency and Fermi velocity", "method": {"name": "r²SCAN+U (U = 2.4 eV on Ni and 1 eV on uranium)", "program": "The DFT code and BoltzTraP2 26.3.1", "known_error": "In our tests on 28 metals, its plasma frequencies missed the measured ones by 13% in the median and were mostly too high, most of all in the magnets Fe and FeSn, at 1.7 and 2.6 times the measured."}, "notes": ["BoltzTraP2 interpolated the bands from 735 irreducible k-points. The sums over the Fermi surface are at 300 K, without spin–orbit coupling. The plasma frequency is Drude's, unscreened. All electrons are taken to have one mean free path λ, which isn't calculated. Correlations that make electrons heavier are left out.", "In reality an actinide's 5f bands are much changed by spin–orbit coupling and by correlation, which are left out, so these figures are only a rough guide wherever those bands reach the Fermi level.", "These figures depend on the U, and this method can leave a real Mott insulator metallic.", "These are the figures of the magnetic order that is given, and can change much with that order.", "The remaining notes are on the crystal's structure and ground state.", "r²SCAN+U can choose the wrong magnetic order, or give one to a crystal that really has none."], "caution": "Some of these results are doubtful; see the notes after them.", "values": {"plasma_frequency_eV": 1.15, "rms_fermi_velocity_1e5_m_per_s": 2.1, "resistivity_times_mean_free_path_1e-16_ohm_m2": 91.6, "lowest_plasma_frequency_eV": 0.69, "highest_plasma_frequency_eV": 1.61, "resistivity_times_mean_free_path_along_best_axis_1e-16_ohm_m2": 62.2, "resistivity_times_mean_free_path_along_worst_axis_1e-16_ohm_m2": 175}, "structure": {"cell": {"a": 6.991, "b": 7.092, "c": 6.787}, "sites": [["Bi", "4k", 0, 0, 0.2374], ["Ni", "2b", 0.5, 0, 0], ["U", "2c", 0.5, 0, 0.5], ["O", "4g", 0.2093, 0, 0], ["O", "4h", 0.1939, 0, 0.5], ["O", "8n", 0, 0.3168, 0.2637]], "relaxed_in": "r²SCAN+U (U = 2.4 eV on Ni and 1 eV on uranium)", "starting_structure": "a calculated one from the Alexandria database"}, "ground_state": {"method": "r²SCAN+U", "program": "dft", "energy_above_hull_meV_per_atom": 113, "magnetic_order": "antiferromagnetic", "kind_of_order_is_decided_in_this_method": false}, "notes_on_the_results": {"notes": ["The plasma frequency is 1.61 eV along c, 0.95 along a and 0.69 along b, with a root mean square of 1.15. On their own k-mesh, these sums have 0.16 states per eV and atom at the Fermi level.", "The resistivity times λ is 62.2 × 10⁻¹⁶ Ω m² along c, 91.1 along a and 175 along b, with a harmonic mean of 91.6.", "In this method it has few carriers, whose number rests on a slight overlap of the bands, so these figures are only rough.", "The remaining notes are on the crystal's structure and ground state.", "The magnetic order is undecided, since the lowest states are too close to rank with confidence.", "The crystal comes out as a metal with its U, which suits insulators: a U favours moments, and an order of charges or orbitals that would open a gap can be missed."]}, "run_times": {"this_property": ["r²SCAN+U single point with band energies, 8 runs (24 atoms, 250 k-points, spin-polarised): from 53 s (bands at 54 k-points) to 9.3 min (bands at 320 k-points) on 16 vCPUs, summing to 42 min.", "BoltzTraP2, band interpolation and Boltzmann transport, 4 runs (24 atoms, 8 bands): from 2 s (54 irreducible k-points) to 4 s (735 irreducible k-points) on 4 vCPUs (Intel Xeon), summing to 10 s.", "Together these used 11 vCPU-hours."]}}